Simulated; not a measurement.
{"formula": "CuAlGeS4", "space_group": "I-4", "property": "piezoelectric response", "method": {"name": "r²SCAN, from the Berry phases and stresses of strained cells, the Born charges and the vibrations at Γ, at 0 K", "program": "dft", "known_error": "In our tests of r²SCAN on three crystals like wurtzite, d₃₃ was 2 to 20% from the measured one, and a soft crystal's coefficients, or those whose electrons' and atoms' parts largely cancel, can be much further off."}, "notes": ["The coefficients are the independent ones of one domain, in Voigt's notation, with x along a and y in the plane of a and b. e is for a held strain, and d for a free crystal. Both change sign in the inverted crystal.", "The remaining notes are on the crystal's structure and ground state.", "r²SCAN puts Cu's and Ag's filled d levels too high, so such a compound's gap is typically 0.6 to 1.1 eV too narrow, and can close."], "caution": "Some of these results are doubtful; see the notes after them.", "structure": {"cell": {"a": 5.255, "c": 10.185}, "sites": [["Cu", "2a", 0, 0, 0], ["Al", "2c", 0, 0.5, 0.25], ["Ge", "2b", 0, 0, 0.5], ["S", "8g", 0.2391, 0.2496, 0.6287]], "relaxed_in": "r²SCAN", "starting_structure": "a guess, made by putting other elements into another crystal's structure, and relaxing or resizing it with learned potentials"}, "values": {"largest_longitudinal_e_C_per_m2": 0.14, "largest_longitudinal_d_pC_per_N": 1.5, "largest_shear_d_pC_per_N": 3.1, "size_of_hydrostatic_d_pC_per_N": 0.0, "largest_longitudinal_g_mV_m_per_N": 19.0, "largest_thickness_coupling_k2_percent": 0.2, "largest_shear_thickness_coupling_k2_percent": 0.4, "largest_clamped_film_e31f_C_per_m2": 0.13, "largest_harvesting_figure_GPa": 0.22, "e_C_per_m2": {"e14": 0.11, "e15": 0.03, "e31": -0.03, "e36": 0.13}, "d_pC_per_N": {"d14": 2.5, "d15": 0.7, "d31": -0.7, "d36": 2.8}, "elastic_constants_GPa": {"C11": 79.3, "C12": 36.1, "C13": 40.5, "C33": 85.0, "C44": 44.7, "C66": 47.2, "C16": 0.4}}, "ground_state": {"method": "r²SCAN", "program": "dft", "energy_above_hull_meV_per_atom": 3, "magnetic_order": "none"}, "notes_on_the_results": {"notes": ["The longitudinal e is largest in size along (x, y, z) = (0.60, 0.55, 0.58), at +0.14 C/m². Of that, −0.55 comes from the electrons with the atoms held, and +0.69 from the atoms' shifts.", "A plate's most nearly longitudinal thickness vibration has a coupling k² of up to 0.2%, with the plate's normal along (x, y, z) = (0.62, 0.55, 0.57). Along it, the static permittivity with the cell held is 8.8, and the stiffness against stretching is 114 GPa. A shear thickness vibration's k² is up to 0.4%, with the normal along (x, y, z) = (0.71, 0.00, 0.71). Its motion is along (x, y, z) = (0.00, 1.00, −0.01), with an e of 0.12 C/m² in size and a stiffness at zero field of 46.0 GPa. The static permittivity along that normal is 8.9.", "In a film that its substrate holds in the plane, the transverse coefficient e₃₁,f, which is the charge on its faces for a stretch in the plane, is up to 0.13 C/m² in size, with the film's normal along c. With that normal, e₃₁,f is −0.13 C/m² for a stretch along (x, y, z) = (0.78, −0.62, 0.00), against +0.13 for one across that. Of the −0.13, +0.51 comes from the electrons with the atoms held, and −0.64 from the atoms' shifts, to which the vibration at 413 cm⁻¹ (54% Al and 46% S, by kinetic energy) gives −0.44. The harvesting figure e₃₁,f²/ε is up to 0.22 GPa, with the normal along c, where the film's relative permittivity is 9.2.", "In size, the largest longitudinal d is 1.5 pC/N, along (x, y, z) = (0.58, 0.58, 0.58). The largest voltage coefficient g of a plate with electrodes on its faces, which is d over the free crystal's permittivity, both along its normal, is 19.0 mV m/N, along (x, y, z) = (0.58, 0.58, 0.57). The largest shear coefficient of any cut is 3.1 pC/N in size, with the field along c, and the shear in the plane normal to the field. The crystal isn't polar, so an equal pressure on all sides gives no polarisation.", "The electrons' and the atoms' parts largely cancel, so e and the figures that follow from it are rough."]}, "run_times": {"this_property": ["r²SCAN DFPT Γ-point phonons, permittivity and Born charges with their ground state (7 atoms, 5×5×5 k-mesh, 7×7×7 k-mesh for the density and further k-points of its own for the field's response): 27 s on 16 vCPUs (AMD EPYC).", "r²SCAN single point with Berry-phase polarisation, 5 runs (7 atoms, 5×5×5 k-mesh): 6 to 48 s each on 4 vCPUs, summing to 1.8 min.", "Together these used 14 vCPU-minutes."]}}